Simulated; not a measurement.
{"formula": "HfNiSn", "space_group": "F-43m", "property": "refractive index and optical absorption", "method": {"name": "r²SCAN by independent particles, moved to HSE06's gap, without excitons, local fields, phonons or spin–orbit coupling", "program": "dft", "known_error": "In our tests on 54 crystals with direct gaps over 1.2 eV, it missed the refractive index measured below the gap by 3% on average, while Abbe numbers were about a quarter too high, and absorption near the edge was often only half the measured."}, "notes": ["The onsets share the error of HSE06's gap. In our tests on eight compounds of Cr, Fe, Co or Ni without moments, HSE06's gap was always wider than the measured one, by 0.5 to 2.3 eV, about as much as it lay above plain r²SCAN's.", "The remaining notes are on the crystal's structure and ground state.", "In an intermetallic compound, boride, carbide or silicide of a transition metal, the gap in r²SCAN can be too wide as well as too narrow."], "caution": "Some of these results are doubtful; see the notes after them.", "structure": {"cell": {"a": 6.077}, "sites": [["Hf", "4a", 0, 0, 0], ["Ni", "4c", 0.25, 0.25, 0.25], ["Sn", "4b", 0.5, 0.5, 0.5]], "relaxed_in": "r²SCAN", "starting_structure": "a calculated one from the Materials Project"}, "values": {"refractive_index_at_long_wavelengths": 4.28, "electronic_permittivity": 18.3, "refractive_index_at_589_nm": 4.51, "abbe_number": null, "onset_of_direct_absorption_at_1_per_μm_eV": 1.5, "onset_above_band_gap_eV": 1.04, "onset_of_direct_absorption_at_10_per_μm_eV": 1.63, "direct_absorption_at_589_nm_per_μm": 52, "efficiency_of_an_ideal_solar_cell_0.5_μm_thick_by_direct_absorption_percent": 5.0}, "ground_state": {"method": "r²SCAN", "program": "dft", "energy_above_hull_meV_per_atom": 0, "magnetic_order": "none"}, "notes_on_the_results": {"notes": ["Every transition is moved up by 0.09 eV, which makes the least direct gap 1.50 eV, as in HSE06. The band gap in HSE06 is 0.46 eV, and without phonons nothing is absorbed between the two.", "The transition across r²SCAN's least direct gap, at X, is allowed: its Kane energy 2|p|²/m is 1.67 eV, as a mean over polarisations. That is summed over the 2 transitions within about 0.03 eV of the lowest.", "Up to 9 eV, the mean ε₂, smoothed, has peaks of 25 at 1.9 eV, 31 at 3.5 eV, 14 at 4.5 eV and 13 at 6.0 eV.", "Light of 589 nm lies above the direct gap, so the index there is the real part of a complex one, which we haven't tested and which can change fast with the wavelength. The index doesn't rise from 656 nm to 486, where it is 5.55 and 3.95, so it has no Abbe number.", "Sunlight (AM1.5G) offers 66.8 mA/cm² above the band gap of 0.46 eV, of which a film 500 nm thick on a mirror, with no reflection at its front, absorbs 28.8 by direct transitions. With only the radiative loss of a perfect absorber with that gap, a film's efficiency would be 5.0%. With so indirect a gap a real film also absorbs with a phonon's help, as silicon does, and could be far more efficient.", "Spin–orbit coupling, which is left out, narrows the least direct gap by 0.27 eV, and may move the onsets by as much. A solar cell's efficiency could be far from this one.", "The remaining notes are on the crystal's structure and ground state.", "Learned potentials relaxed some other structures of this formula and put them higher, and DFT didn't calculate them, so one may still be lower."]}, "run_times": {"this_property": ["HSE06 single point with band energies (3 atoms, 7×7×7 k-mesh, bands at 2 k-points): 13 s on 16 vCPUs (AMD EPYC).", "r²SCAN single point with independent-particle optics, 2 runs (3 atoms, 8×8×8 k-mesh): 7 s (1 k-point for the optics, 15 empty bands) and 17 s (22 empty bands) on 4 vCPUs (AMD EPYC).", "Together these used 5.1 vCPU-minutes."]}}